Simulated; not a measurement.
{"formula": "C18H20N2O4S2", "space_group": "P-1", "property": "relaxed structure and formation energy", "method": {"name": "r²SCAN+rVV10", "program": "dft", "known_error": "On molecular and organic crystals with hydrogen in our tests, none with a Hubbard U, it put 14 formation energies 0.1 eV per atom below their measured enthalpies, and made volumes 5% too small, on average. Its competing phases and elements may have used any of our builds. Put on one zero, their energies agreed within 0.13 meV per atom in nine of ten, but about one magnetic run in fifty ended in another state."}, "notes": ["The hull is built from a list of measured and predicted phases of these elements, in the same method. Most of those were relaxed by a learned potential and then loosely by DFT, which in a few left the potential's cell as it was.", "The formation energy leaves out zero-point energy, which matters with so much hydrogen.", "The cohesive energy is relative to free atoms, and not to free molecules.", "An organic compound can lie far above the hull and still keep, since its bonds change only over high barriers.", "The groups are judged by their atoms' distances, and leave out bonds to metals.", "A label such as C1 counts that element's sites, in the structure's order.", "The formation energy is relative to graphite, H₂ molecules, O₂ molecules, N₂ molecules and orthorhombic S₈.", "Our list of phases has no other structure of this formula, so none was compared.", "In a crystal of molecules, the gap in r²SCAN+rVV10 was typically 35 to 45% narrower than by G₀W₀ in our tests."], "values": {"formation_energy_eV_per_atom": -0.168, "energy_above_hull_meV_per_atom": 231, "cohesive_energy_eV_per_atom": 4.79, "band_gap_eV": 3.16, "gap_is_direct": false, "least_direct_gap_eV": 3.34, "density_g_per_cm3": 1.52, "volume_Å3_per_atom": 9.31, "magnetic_order": "none", "covalent_groups_of_non_metals_per_formula_unit": {"C18H20N2O4S2": 1}, "dimensions_of_bonding": 0, "is_polar": false, "nearest_neighbours_Å": {"C–H": 1.08, "C–N": 1.27, "C–C": 1.38, "O–S": 1.45}, "neighbours": {"C1, C3, C4 and C7": "1 H at 1.08 Å and 2 C at 1.38 to 1.40 Å (C–C–C 119 to 121°)", "C2": "2 C at 1.39 Å (122° apart) and 1 S at 1.77 Å", "C5": "3 H at 1.09 Å and 1 S at 1.77 Å", "C6": "3 C (2 at 1.40 and 1 at 1.46 Å)", "C8": "1 H at 1.10 Å, 1 N at 1.27 Å and 1 C at 1.46 Å (N–C–C 124°)", "C9": "2 H at 1.09 and 1.10 Å (108° apart), 1 N at 1.45 Å and 1 C at 1.54 Å (N–C–C 109°)", "H1, H2, H3, H4, H5, H6, H7, H8, H9 and H10": "1 C at 1.08 to 1.10 Å", "O1 and O2": "1 S at 1.45 Å", "N": "2 C at 1.27 and 1.45 Å (117° apart)", "S": "2 O at 1.45 Å (118° apart) and 2 C at 1.77 Å"}, "lowest_mixture_of_other_formulas": [{"formula": "C", "share_of_atoms": 0.37}, {"formula": "H2O", "space_group": "R-3", "share_of_atoms": 0.261, "formation_energy_eV_per_atom": -1.067, "structure_is_from": "the Materials Project"}, {"formula": "(NH4)2S", "space_group": "Fm-3m", "share_of_atoms": 0.179, "formation_energy_eV_per_atom": -0.377, "structure_is_from": "OQMD"}, {"formula": "CH4", "space_group": "I-43m", "share_of_atoms": 0.109, "formation_energy_eV_per_atom": -0.258, "structure_is_from": "the Materials Project"}, {"formula": "(NH4)2S5", "space_group": "P2_1/c", "share_of_atoms": 0.082, "formation_energy_eV_per_atom": -0.3, "structure_is_from": "the Materials Project"}], "energy_above_that_mixture_meV_per_atom": 231}, "measured": ["Measured at an unlisted temperature: a = 7.010 Å, b = 8.053 Å, c = 8.874 Å, α = 88.06°, β = 67.56° and γ = 87.60° (Qian and Cui, Acta Crystallographica E, 2009; COD 2224484). The relaxed volume is 7.4% smaller. In the measured cell, the relaxed fractional coordinates put every atom but H within 0.17 Å of its measured place, and every H within 0.28 Å. A measured place of H is often rough, above all where it was found with X-rays, which hardly see H and put it too near the atom that it is bonded to.", "Measured: volume 10.05 Å³/atom (293 K, diffraction)."], "structure": {"cell": {"a": 6.837, "b": 7.888, "c": 8.526, "alpha": 90.67, "beta": 68.83, "gamma": 88.21}, "sites": [["C", "2i", 0.0276, 0.066, 0.1738], ["C", "2i", 0.0696, 0.18, 0.6568], ["C", "2i", 0.116, 0.057, 0.7555], ["C", "2i", 0.1165, 0.8192, 0.3741], ["C", "2i", 0.1711, 0.5016, 0.7315], ["C", "2i", 0.2181, 0.0653, 0.2001], ["C", "2i", 0.2593, 0.943, 0.3024], ["C", "2i", 0.3789, 0.1874, 0.1206], ["C", "2i", 0.4678, 0.5871, 0.0446], ["H", "2i", -0.0036, 0.1619, 0.0952], ["H", "2i", 0.0115, 0.5457, 0.7492], ["H", "2i", 0.1503, 0.7226, 0.4508], ["H", "2i", 0.1819, 0.4475, 0.8456], ["H", "2i", 0.2619, 0.0605, 0.7781], ["H", "2i", 0.2816, 0.6027, 0.6849], ["H", "2i", 0.3241, 0.6358, 0.0276], ["H", "2i", 0.4042, 0.943, 0.3266], ["H", "2i", 0.4321, 0.5718, 0.1793], ["H", "2i", 0.5212, 0.1752, 0.1522], ["O", "2i", 0.2177, 0.405, 0.4244], ["O", "2i", 0.4572, 0.2762, 0.5542], ["N", "2i", 0.3606, 0.2997, 0.0206], ["S", "2i", 0.2495, 0.3415, 0.5721]], "relaxed_in": "r²SCAN+rVV10", "before_relaxation": {"source": "a measured one from the Crystallography Open Database", "space_group": "P-1", "cell": {"a": 7.01, "b": 8.053, "c": 8.874, "alpha": 88.06, "beta": 67.56, "gamma": 87.6}, "sites": [["C", "2i", 0.033, 0.0708, 0.1758], ["C", "2i", 0.0702, 0.1742, 0.6579], ["C", "2i", 0.112, 0.0482, 0.7525], ["C", "2i", 0.1118, 0.8198, 0.3676], ["C", "2i", 0.1747, 0.4854, 0.7201], ["C", "2i", 0.2178, 0.0654, 0.1983], ["C", "2i", 0.2543, 0.9404, 0.2957], ["C", "2i", 0.3781, 0.1884, 0.1193], ["C", "2i", 0.4665, 0.5843, 0.0382], ["H", "2i", 0.0063, 0.1553, 0.1119], ["H", "2i", 0.0357, 0.5231, 0.7393], ["H", "2i", 0.1381, 0.7359, 0.4323], ["H", "2i", 0.1811, 0.4399, 0.8195], ["H", "2i", 0.2364, 0.0441, 0.7675], ["H", "2i", 0.2652, 0.5772, 0.6829], ["H", "2i", 0.3508, 0.6292, 0.0136], ["H", "2i", 0.3773, 0.9376, 0.3129], ["H", "2i", 0.4226, 0.5735, 0.1557], ["H", "2i", 0.4987, 0.18, 0.1399], ["O", "2i", 0.2244, 0.3981, 0.4285], ["O", "2i", 0.4506, 0.2668, 0.5545], ["N", "2i", 0.3609, 0.3036, 0.0262], ["S", "2i", 0.2513, 0.3317, 0.5711]]}}, "notes_on_the_results": {"notes": ["DFT reaches this structure both by itself and after a learned potential has taken the relaxation's first steps. No distortion of lower symmetry was looked for, except any that an order of spins or orbitals brings, so the crystal may be unstable against one.", "Its volume ends 7% smaller than in the measured structure from which it began. The calculation leaves out thermal and zero-point expansion.", "The strongest bonds, judged by their lengths, form separate C₁₈H₂₀O₄N₂S₂ groups, and the shortest contact between those is H–H at 2.13 Å. Between atoms other than H it is C–O at 2.93 Å.", "No moments survive from a start with parallel spins.", "The band gap is indirect, from the zone-boundary point k = (0.5, 0, 0.5) to the zone-boundary point k = (0, 0.5, −0.5). The least direct gap lies at a point near k = (0.19, 0.24, 0.31). Here k is in the reciprocal axes of the conventional cell."]}, "run_times": {"relaxation_and_ground_state": ["The learned potential PET-MAD, first guess at the structure, which DFT may not use (46 atoms): 37 s on 4 vCPUs (AMD EPYC).", "r²SCAN+rVV10 single point, 2 runs (46 atoms, 24 k-points, spin-polarised): 11 to 12 s each on 16 vCPUs (AMD EPYC).", "r²SCAN+rVV10 relaxation, 5 runs (46 atoms): from 9 s (24 k-points, 2 steps) to 42 s (24 k-points, 15 steps) on 16 vCPUs (AMD EPYC), summing to 1.9 min.", "r²SCAN+rVV10 single point with band energies, 3 runs (46 atoms, 24 k-points): from 7 s (bands at 30 k-points) to 23 s (bands at 106 k-points) on 16 vCPUs (AMD EPYC), summing to 39 s.", "Together these used 50 vCPU-minutes."]}}